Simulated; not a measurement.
{"formula": "AlN", "space_group": "Fm-3m", "property": "point defect", "of": {"defect": "Ti on Al's site"}, "method": {"name": "r²SCAN supercell at one k-point, searched from several starting structures in PBEsol, relaxed in VASP, given its energies by single points in our DFT code, corrected for its size, and set against HSE06's band edges", "program": "VASP 6.6.1 for the supercells' structures, with our DFT code for their energies, our DFT code for the band edges and the permittivity, and pydefect 0.10.1 for the correction", "known_error": "Twenty-nine levels of Ti to Cu, nearly all in tetrahedral semiconductors, were 0.2 eV from measured ones on average, but both in gaps of over 3.5 eV were 0.8 too high; formation energies were 0.5 eV off for Schottky and Frenkel pairs, nearly all in halides, and a like calculation of neutral oxygen vacancies was 0.8 eV off. All those tests but the oxygen vacancies' had VASP's energies for the supercells, and not our DFT code's. The cells weren't relaxed again in our DFT code, which would usually change the energies only slightly. A capture's relaxation and emission peak are more sensitive to that."}, "notes": ["Aligned by the mean electrostatic potential, HSE06's valence-band top lies 0.67 eV below r²SCAN's, and its conduction-band bottom 0.14 eV below r²SCAN's, whose gap is 5.53 eV with the supercell's settings. Unless it is said below, a deep level stays put while those edges move, so its depth changes by that edge's shift.", "Where Ti has a partly filled d or f shell, its levels are less sure, since r²SCAN misplaces such a shell.", "Each charge's spin was chosen at a k-point that splits degenerate levels, and in PBEsol unless another came close there, so a higher one may be the true one. Only the nearest neighbours are listed, so longer bonds may be left out. HSE06 often makes so wide a gap too narrow, by a few tenths of an eV or, in the widest, by over 2 eV, so levels may lie further from one edge or both than is given, and one just inside the true gap may be missed. The edges' error also passes into the formation energies of charged states, and of those with a shallow or localised carrier.", "The remaining notes are on the crystal's structure and ground state.", "A real form can lie above another if it is made at high pressure or temperature. DFT can also misrank two forms, as r²SCAN puts rutile above anatase, and hcp Co above bcc.", "The gap in r²SCAN is typically 20 to 30% too narrow, by our tests."], "caution": "The crystal's structure or ground state is in some doubt; see the notes after the results.", "structure": {"cell": {"a": 4.038}, "sites": [["Al", "4a", 0, 0, 0], ["N", "4b", 0.5, 0.5, 0.5]], "relaxed_in": "r²SCAN", "starting_structure": "a calculated one from the Materials Project"}, "values": {"host_band_gap_eV": 6.06, "stable_charges": [1, 0, -1, -2], "transition_levels": [{"charges": "+1/0", "above_valence_band_eV": 2.85, "below_conduction_band_eV": 3.21}, {"charges": "0/-1", "above_valence_band_eV": 4.08, "below_conduction_band_eV": 1.98}, {"charges": "-1/-2", "above_valence_band_eV": 5.21, "below_conduction_band_eV": 0.85}], "formation_energy_with_fermi_level_at_valence_band_top_eV": {"+1": -1.16, "0": 1.69, "-1": 5.77, "-2": 10.98, "-3": 17.81}, "formation_energy_with_fermi_level_in_mid_gap_eV": 1.69, "growth_for_these_energies": {"favours_the_defect": "most", "chemical_potentials_from_elements_at_0_K_eV": {"Ti": -1.16, "Al": -0.2}, "in_equilibrium_with": ["solid TiN from the Materials Project"]}, "unpaired_electrons": {"+1": 0, "0": 1, "-1": 2, "-2": 3}, "capture_of_a_carrier": {"charge_before": 1, "captures": "electron", "zero_phonon_line_eV": 3.21, "relaxation_energy_eV": 0.72, "mean_phonon_energy_meV": 100, "huang_rhys_factor": 7.2, "classical_barrier_to_nonradiative_capture_eV": 2.13, "emission_peak_if_radiative_eV": 2.48, "emission_width_at_300_K_eV": 0.65}}, "ground_state": {"method": "r²SCAN", "program": "our DFT code", "energy_above_hull_meV_per_atom": 169, "magnetic_order": "none"}, "notes_on_the_results": {"notes": ["Charges from +1 to −3 were calculated, in a supercell of 78 atoms whose images lie 9.5 Å apart. There, at one mean-value k-point, away from Γ, VASP relaxed 18 defect structures with PBEsol, and then, with r²SCAN, the best at each charge that the defect held. A relaxation stops, often at its first step in the second functional, once it is predicted to gain under 4 meV more in the first or 8 meV in the second, and that gain is counted. One that runs out of steps may have up to 50 meV left. The size correction (after Kumagai and Oba) uses a static permittivity of 17.9.", "The formation energies and levels are from single points in our DFT code with r²SCAN, at the same k-point, on the structures that VASP relaxed: the perfect cell's and the defect's at charges of +1, 0, −1, −2 and −3. The elements' energies are our DFT code's too, as the chemical potentials are. The structures, the spins, the orbitals that decide which states count and the relaxation that follows a capture are VASP's. So are r²SCAN's own gap and band edges above.", "At a charge of +1, it has 6 N at 2.04 Å, where Al had 6 N at 2.02 Å. At a charge of 0, with one unpaired electron and 92% of the atoms' spin on one Ti, it has 6 N at 2.06 to 2.11 Å, where Al had 6 N at 2.02 Å. At a charge of −1, with two unpaired electrons and 93% of the atoms' spin on one Ti, it has 6 N at 2.13 to 2.17 Å, where Al had 6 N at 2.02 Å. At a charge of −2, with three unpaired electrons and 92% of the atoms' spin on one Ti, it has 6 N at 2.18 Å, where Al had 6 N at 2.02 Å.", "At a charge of +1 the defect can capture an electron from the conduction-band bottom, which frees 3.21 eV. The atoms then move, by 0.6 amu^½ Å in mass-weighted distance, and give 0.72 eV to phonons, so the emission peaks at 2.48 eV. Of that relaxation, 0.36 eV is the correction for the cell's size, mostly for the ions' polarisation beyond it. The motion and its forces are only those within the cell. By the forces that set off that motion, the phonons' mean energy is 100 meV, and so the Huang–Rhys factor is 7.2. That makes the band 0.63 eV wide at half its height in the cold, and 0.65 eV at 300 K. The two states' parabolas cross 2.1 eV up, which is the classical barrier to capture without light. Any error in HSE06's gap passes into these energies. Stiff modes rule the phonons' mean energy, so the Huang–Rhys factor is a lower bound. This isn't the light of a transition within Ti's own d or f shells, which wasn't calculated. In our tests in GaN, this method's emission peaks were 0.15 to 0.9 eV too low.", "N₂ is taken as no richer than at 1000 K and 1 bar, and all else is at 0 K. With the Fermi level less than 1.16 eV above the valence-band top, or less than 0.57 eV below the conduction-band bottom, its energy is below zero, so it would form until it had pushed the Fermi level back.", "The remaining notes are on the crystal's structure and ground state.", "The crystal lies 169 meV per atom above another structure of this formula, a measured one (COD 9008860) in space group P6_3mc."]}, "run_times": {"this_property": ["Our DFT code, r²SCAN single point, 7 runs: from 4 s (2 atoms, 8×8×8 k-mesh) to 49 s (78 atoms, 1 k-point, spin-polarised, charged cell) on 4 vCPUs (Intel Xeon), summing to 3.4 min.", "Our DFT code, HSE06 single point with band energies (2 atoms, 7×7×7 k-mesh, bands at 1 k-point): 4 s on 16 vCPUs (AMD EPYC).", "Our DFT code, r²SCAN single point with band energies (2 atoms, 10×10×10 k-mesh, bands at 4 k-points): 2 s on 4 vCPUs (AMD EPYC).", "Our DFT code, r²SCAN DFPT Γ-point phonons, permittivity and Born charges with their ground state (2 atoms, 8×8×8 k-mesh, further k-points of its own for the field's response): 5 s on 4 vCPUs (AMD EPYC).", "pydefect, finite-size charge corrections, 21 runs: 2 to 3 s each on 4 vCPUs (AMD EPYC), summing to 56 s.", "Its runs, timed or not, include those on the perfect crystal, and any on an element, but not those behind its hull of competing phases."]}}